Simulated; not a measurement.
{"formula": "Al2SnBr8", "space_group": "C2/m", "property": "refractive index and optical absorption", "method": {"name": "r²SCAN+rVV10 by independent particles, moved to HSE06's gap, without excitons, local fields, phonons or spin–orbit coupling", "program": "dft", "known_error": "In our tests on 54 crystals with direct gaps over 1.2 eV, it missed the refractive index measured below the gap by 3% on average, while Abbe numbers were about a quarter too high, and absorption near the edge was often only half the measured."}, "notes": ["Local fields would lower the index and the absorption most for light polarised perpendicular to its chains.", "The onsets share the error of HSE06's gap. In our tests on 31 oxides and halides of Zn, Cd, Ga, In, Ge, Sn or Sb, HSE06's gap was nearly always narrower than the measured one, by 0.55 eV on average.", "Coordinates of k are in the reciprocal axes of the conventional cell.", "The remaining notes are on the crystal's structure and ground state.", "The crystal lies 18 meV per atom above another structure of this formula, one built by analogy with a form of CdAl₂Br₈, in space group Pc.", "The gap of a halide in r²SCAN+rVV10 is typically 25 to 35% too narrow, by our tests."], "caution": "Some of these results are doubtful; see the notes after them.", "values": {"refractive_index_at_long_wavelengths": 1.91, "electronic_permittivity": 3.65, "refractive_index_at_589_nm": 1.97, "refractive_index_at_589_nm_by_polarisation": {"along b": 1.91, "at 30° from c": 1.99, "at 23° from a": 2.02}, "birefringence_at_long_wavelengths": 0.1, "birefringence_at_589_nm": 0.113, "abbe_number": 19, "onset_of_direct_absorption_at_1_per_μm_eV": 4.2, "onset_above_band_gap_eV": 0.33, "onset_of_direct_absorption_at_10_per_μm_eV": 4.23, "direct_absorption_at_589_nm_per_μm": 0, "efficiency_of_an_ideal_solar_cell_0.5_μm_thick_by_direct_absorption_percent": 0.0}, "structure": {"cell": {"a": 13.936, "b": 8.057, "c": 6.627, "beta": 96.81}, "sites": [["Al", "4i", 0.1855, 0, 0.6359], ["Sn", "2a", 0, 0, 0], ["Br", "4i", 0.1828, 0, 0.2837], ["Br", "4i", 0.3426, 0, 0.7714], ["Br", "8j", 0.0993, 0.2287, 0.7358]], "relaxed_in": "r²SCAN+rVV10", "starting_structure": "a calculated one, made by putting other elements into a structure from the Materials Project or the Crystallography Open Database and relaxing it with the learned potential PET-OMat"}, "ground_state": {"method": "r²SCAN+rVV10", "program": "dft", "energy_above_hull_meV_per_atom": 18, "magnetic_order": "none"}, "notes_on_the_results": {"notes": ["Every transition is moved up by 0.56 eV, which makes the least direct gap 4.20 eV, as in HSE06. The band gap in HSE06 is 3.87 eV, and without phonons nothing is absorbed between the two.", "The transition across r²SCAN+rVV10's least direct gap, at the zone-boundary point k = (0.5, 0.5, −0.5), is weak: its Kane energy 2|p|²/m is 0.62 eV, as a mean over polarisations. The first transition at that point whose mean Kane energy is 1 eV or more lies 0.37 eV higher. But absorption is strong just above that gap, so the transition across the least direct gap doesn't describe the edge.", "Some polarisation reaches 1 per μm at 4.20 eV, and at 4.38 eV all of them do, a spread of 0.18 eV. The first polarisation lies along b and the last at 21° from c, 90° apart.", "Up to 11 eV, the mean ε₂, smoothed by 0.1 eV, has peaks of 3.5 at 4.6 eV, 4.4 at 5.1 eV, 3.0 at 6.5 eV and 4.9 at 9.7 eV.", "Spin–orbit coupling, which is left out, narrows the least direct gap by 0.12 eV, and may move the onsets by as much."]}, "run_times": {"this_property": ["HSE06 single point with band energies (11 atoms, 18 k-points, bands at 5 k-points): 8 s on 16 vCPUs (AMD EPYC).", "r²SCAN+rVV10 single point with independent-particle optics (11 atoms, 48 k-points, 12-point k-mesh for the optics, 102 bands, k·p interpolation between the k-points): 65 s on 4 vCPUs (Intel Xeon).", "r²SCAN+rVV10 single point with independent-particle optics (11 atoms, 48 k-points, 1 k-point for the optics, 31 empty bands): 44 s on 4 vCPUs (Intel Xeon).", "Together these used 9.4 vCPU-minutes."]}}